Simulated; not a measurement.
{"material": "amorphous Zr₀.₇Nb₀.₃O₁.₃₁N₀.₅₆ on 4H-SiC", "family": "amorphous insulators on GaN and silicon carbide", "design": {"channel": "4H-SiC", "host": "Zr", "guest": "Nb", "share": 0.3, "nitrogen": 0.3}, "what": "band alignment of amorphous Zr₀.₇Nb₀.₃O₁.₃₁N₀.₅₆ on 4H-SiC(0001)", "method": "The line-up is the mean of 10 stacks in r²SCAN, and the insulator's edges are the median of 6 vibrating cells in dielectric-dependent PBE0. All were quenched with the learned potential PET-MAD. The channel's edges are HSE06's, with spin–orbit coupling. The code is our DFT code, but for the channel's lattice and spin–orbit shift and the permittivity, which are VASP's. The interfaces are abrupt, with no interlayer. A stack has a gap if r²SCAN gives it over 0.3 eV at its one k-point. The others are averaged in, and the barriers are unsound if they are the majority. The optical permittivity is from r²SCAN in VASP.", "check_against_measurements": {"summary": "Barriers for holes were compared with 18 photoemission values from three groups, mostly of simple oxides on GaN. A change of insulator within one group's values was 0.63 eV off, against 1.03 eV for predicting no change, but among the metal oxides alone it was hardly better than predicting no change. Barriers for electrons failed the same check (1.6 eV off, no better than no change), and oxynitrides, the interface's own dipole and the other properties are unchecked.", "properties": {"barrier for holes": {"bar": "missed, with an error in a change of 0.63 eV, where 0.5 was allowed and predicting no change gives 1.03", "least_change_taken_as_resolved": "0.65 eV"}}, "failed": {"barrier for electrons": "an error in a change of 1.63 eV, against a bar of 0.50 and 1.60 for predicting no change"}}, "known_limit": "Against 12 measured cases on GaN and SiC, ten of this method's conduction edges were within about 0.8 eV, as often high as low. MgO's was about 3 eV too low, and that of an oxide of Al and Ti 1.5 eV too high. So a change in the barrier for electrons between insulators was no better than predicting none.", "caveats": ["By our own rule, a cell is partly crystallised if its cations' strongest Bragg peak is over half a perfect crystal's. Glassy ones have 0.15 to 0.4 of it, and some lie between.", "The hybrid's gaps of these glasses can miss those of real films by about 2 eV either way. Silica's is 9.9 eV against a measured 8.9 (Afanas'ev and Stesmans, 2000), and MgO's barriers on GaN are 2.3 eV for holes and 0.1 for electrons, against a measured 1.2 and 2.8 (Supardan and colleagues, 2019)."], "percent_of_stacks_with_a_gap": 100.0, "channel_gap_ev": 3.137, "values": {"electron_barrier_ev": -0.842, "hole_barrier_ev": 1.125, "insulator_gap_ev": 3.42, "density_g_cm3": 5.331, "optical_permittivity": 5.913}, "standard_errors_of_sampling": {"electron_barrier_ev": 0.071, "hole_barrier_ev": 0.057, "insulator_gap_ev": 0.041, "density_g_cm3": 0.054, "optical_permittivity": 0.06}, "partly_crystallised_but_counted_with_the_rest": {"stacks": "0 of 10", "cells_of_the_glass": "0 of 6"}, "definitions": "The barrier for holes is the channel's valence edge less the insulator's, and that for electrons is the insulator's conduction edge less the channel's. By our own rule, the glass's valence edge passes over one filled level for every 20 anions, which in oxides usually puts it 0.2 to 0.7 eV under the highest, and with nitrogen can put it further. Its conduction edge passes over up to as many empty levels that are spread over fewer than ten atoms.", "run_times": ["r²SCAN and HSE06 on the channel's crystal in our DFT code (8 atoms): 8 s on 16 vCPUs (Intel Xeon).", "melt, quench and vibrations of the glass with PET-MAD, 6 runs (106 atoms): 2,060 to 2,138 s each on 4 vCPUs (AMD EPYC).", "r²SCAN relaxation of the glass in our DFT code, 6 runs (106 atoms): 208 to 1,317 s each on 16 vCPUs (AMD EPYC, Intel Xeon).", "levels of the glass in our DFT code, once with HSE06 and twice with dielectric-dependent PBE0, 6 runs (106 atoms): 224 to 548 s each on 16 vCPUs (AMD EPYC, Intel Xeon).", "melt and quench of the insulator on the channel with PET-MAD, 10 runs (276 atoms): 1,220 to 1,739 s each on 16 vCPUs (AMD EPYC).", "r²SCAN relaxation of the stack in our DFT code, 10 runs (372 atoms): 211 to 527 s each on 16 vCPUs (AMD EPYC, Intel Xeon)."]}